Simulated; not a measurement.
{"formula": "MgCu5", "space_group": "R32", "property": "orbital make-up of the electronic states", "method": {"name": "r²SCAN, with Löwdin's projections of the states", "program": "our DFT code", "known_error": "In our tests on 61 crystals, our DFT code and VASP agreed within 0.05 eV on a centre and 1 point on a share nine times in ten, but another choice of orbitals often changes a share by 10 to 60% of itself, and typically moves a centre by 0.1 eV, or by 0.3 for an early metal's d and 0.7 for a metal's p."}, "notes": ["Our DFT code projects the states on free atoms' orbitals, made orthogonal by Löwdin's method, and our own script averages over energy, so counts and shares are approximate.", "A shell's centre is the mean energy of the middle 80% of its filled states, over all its element's atoms, and its marks are the means around their 10% and 90% points. Its count includes its share of the bonds, so a formally empty shell has one too.", "Energies are from the Fermi level, and states are counted down to −12 eV. A shell may have gaps between its marks, so its centre is a mean and needn't be a level. Weight in a distant band can pull a mark far out, and the centre too.", "Densities of states are of both spins, and are converged to about 5%, except beside narrow peaks and in dips. Those at the Fermi level are averaged over about 0.1 eV, so beside a steep edge they take in its tail."], "caution": "Some of these results are doubtful; see the notes after them.", "structure": {"cell": {"a": 4.505, "c": 12.682}, "sites": [["Mg", "3a", 0, 0, 0], ["Cu", "6c", 0, 0, 0.3301], ["Cu", "9e", 0.3226, 0, 0.5]], "relaxed_in": "r²SCAN", "starting_structure": "a calculated one from the Materials Project"}, "values": {"filled_shells": {"Cu 3d": {"electrons_per_atom": 9.8, "centre_eV": -3.07, "lower_mark_eV": -4.4, "upper_mark_eV": -2.0}}, "states_at_the_fermi_level_per_eV_per_atom": 0.29, "mean_states_per_eV_per_atom_in_ranges_from_the_fermi_level": {"−1.5 to 0 eV": 0.35, "−0.3 to 0 eV": 0.3, "0 to 0.3 eV": 0.28, "0 to 1.5 eV": 0.26}, "shares_at_the_fermi_level_percent": {"Cu 3d": 24, "the rest": 76}, "states_at_the_fermi_level_per_eV_per_atom_of_its_element": {"Cu 3d": 0.084}}, "ground_state": {"method": "r²SCAN", "program": "our DFT code", "energy_above_hull_meV_per_atom": 63, "magnetic_order": "none"}, "notes_on_the_results": {"notes": ["Within 1.5 eV of the Fermi level the density of states, per eV and atom and averaged over about 0.1 eV, is highest (0.45) at the lower end of that range. Within 1.5 eV of the Fermi level it is lowest (0.23) at +1.40 eV.", "The rest of the states lies in shells that aren't named, such as most elements' outer s, or in no orbital, as between the atoms. At the Fermi level it is so large that the named shells are a poor description. Most metals' empty p shells aren't projected on, so their neighbours' counts and shares take in part of that weight.", "The remaining notes are on the crystal's structure and ground state.", "Another structure of this formula, one built by analogy with a form of MgAu₅, in space group P-62m, lies 11 meV per atom below the crystal."]}, "run_times": {"this_property": ["Our DFT code, r²SCAN single point with density of states (6 atoms, 10×10×10 k-mesh, 18×18×18 k-mesh for the density of states): 58 s on 16 vCPUs (Intel Xeon)."]}}